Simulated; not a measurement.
{"what": "Modifying a surface, as before an etch: added S, on bare Al(111)", "coverage": "4 S atoms in the cell, which is 4.8 per nm², or 1/3 for each (1×1) cell of the unreconstructed face", "series": "The coverage changes, through 1, 3, 4, 6, 9 and 12 in the cell.", "method": "Plane-wave PAW DFT in our DFT code, with a smooth cutoff centred on 570 eV, a shifted 4×4 mesh, a dipole correction, and Gaussian smearing of 0.2 eV, extrapolated to zero. Slabs and gases were relaxed in r²SCAN+rVV10. RPBE and rev-vdW-DF2 are single points on the r²SCAN+rVV10 structures and lattice, and of those only rev-vdW-DF2 has dispersion. The cell keeps the untreated lattice, so a modified layer can be strained. Energies have no zero-point, thermal or spin–orbit terms, and none is a barrier. Each slab's energy had a search for lower electronic states, spin-polarised ones included. Each gas is the lowest of a few shapes, in each functional's own lowest spin, which needn't be the measured ground state.", "starting_surface": "Al₆₀, over 82.7 Å². The slab was cut from the bulk crystal, with 5 atomic layers. The lowest 2 are held at the bulk's places.", "search": "Basin hopping with short anneals, on the learned potentials PET-MAD-XS and PET-MAD-S (1.6), which have no spin, tried 8,630 structures, with the added atoms on the surface, in its bonds and beneath it. The lowest structures with other added elements were also tried here, first on a learned potential. The surface's own atoms could move, but none was added or lost. A structure didn't count if a molecule had come off, if two like added atoms had bonded, if one lay among the held atoms, or if it stood over 6 Å above the starting top. DFT calculated 17 of them and relaxed 3, with PET-MAD-S choosing the optimiser's steps. DFT ranked them without spin, apart from the few that had a search for lower states. The lowest in this cell needn't be the real surface's form, nor one that it can reach.", "known_errors": "This kind's check against measurements passed for structures, and missed for energies and levels. In r²SCAN+rVV10, 25 bond lengths of adatoms on metals, Si and Ge were off by a mean 1.3% (0.03 Å), and the commonest site was right in all 30 layers, though for I on Ni(100) the lowest structure was a rebuilt one, and not the measured overlayer. It overbound H, O, Cl and I on metals by a mean 12% of the bond to the free atom (0.41 eV in 14 cases, against a mark of 8%), and by 28% in the four with a halogen. On those 14, rev-vdW-DF2 erred by 12% and RPBE by 5%. They take the lowest calculated coverage, which can be below the measured one. In r²SCAN+rVV10, eight changes of a work function, ionisation energy or electron affinity were off by a mean 38% (0.51 eV, against a mark of 25%), and 11 of 12 measured signs were right. The largest error was 87% (2.6 eV), for O on diamond, where the search found a rebuilt layer that the real surface needn't have. Against nine measured enthalpies of reactions among main-group gases, the bare electronic energies were off by a mean 2% (0.16 eV) in r²SCAN+rVV10, 8% in RPBE, 5% in rev-vdW-DF2 and 2% in HSE06. Against four of tungsten's fluorides, which also lack spin–orbit coupling, r²SCAN+rVV10 overbound by a mean 7% (0.9 eV). Removal energies haven't been checked against measurements, and aren't etch rates. They can jump by several eV between coverages, with how well the hole heals. Of about 1,600 whose remaining atoms another calculation also reached, a fifth were over 10% lower with the rest in its lowest known form. RPBE's removal energies can be far below the others'. In one test each on Si, TiN and HfO₂, relaxing the slabs in RPBE at its own volume raised them by 1, 5 and 19% (up to 0.65 eV), which closed under a fifth of that difference. A second search, twice as hard and from another seed, ended over 0.05 eV a cell above or below the first in 3 of 78 plain overlayers, and in 33 of 76 rebuilt layers. Those 33 differed by a median 3% of the mean reaction energy (0.04 eV), and four by over 10%. On the same structures and one k-point, VASP differed from our DFT code by a mean 0.7% in both 173 reaction energies (0.01 eV) and 100 removal energies (0.03 eV).", "lowest_structure_in_r²SCAN+rVV10": "The added atoms lie on the surface, and break none of its back bonds.", "reaction_energies_eV (negative is downhill)": [{"reaction": "1/2 S₂(g) → S(surface)", "mean_from_the_starting_surface": {"r²SCAN+rVV10": -2.64, "RPBE": -2.08, "rev-vdW-DF2": -2.48}, "methods_on_its_sign": "they agree", "mean_from_3_to_4_in_the_cell": {"r²SCAN+rVV10": -2.28, "RPBE": -1.74, "rev-vdW-DF2": -2.13}}, {"reaction": "S(g) → S(surface)", "mean_from_the_starting_surface": {"r²SCAN+rVV10": -5.06, "RPBE": -4.42, "rev-vdW-DF2": -4.94}, "methods_on_its_sign": "they agree"}, {"reaction": "H₂S(g) → S(surface) + H₂(g)", "mean_from_the_starting_surface": {"r²SCAN+rVV10": -1.82, "RPBE": -1.32, "rev-vdW-DF2": -1.71}, "methods_on_its_sign": "they agree"}], "taking_off_an_atom": {"about": "The energy to take one atom of the surface into the gas, alone or with ligands from within 5 Å. PET-MAD-S ranked up to 12 unlike atoms that have enough within that reach, mostly with only their own and the nearest others, and DFT relaxed what the easiest of those left behind. That had no further search, so each value is an upper bound on its reaction's energy in this cell. A lone atom was taken from a modified site. Bonds and moves are net changes, since a like atom can drop into the hole. Only these products were tried.", "from_this_surface": [{"leaves_as": "Al(g)", "its_unpaired_electrons_in_r²SCAN+rVV10": 1, "energy_eV": {"r²SCAN+rVV10": 4.28, "RPBE": 3.56, "rev-vdW-DF2": 3.74}, "methods_on_the_sign": "they agree", "bonds_cut": {"Al–Al": 9, "Al–S": 1}, "net_bonds_gained_by_the_rest": {"Al–S": 1}, "atoms_tried": 1, "largest_move_of_the_rest_Å": 1.2}], "from_the_starting_surface": [{"leaves_as": "Al(g)", "its_unpaired_electrons_in_r²SCAN+rVV10": 1, "energy_eV": {"r²SCAN+rVV10": 4.39, "RPBE": 3.73, "rev-vdW-DF2": 3.83}, "methods_on_the_sign": "they agree", "bonds_cut": {"Al–Al": 9}, "atoms_tried": 1, "largest_move_of_the_rest_Å": 0.04}]}, "the_modified_layer": {"about": "All in r²SCAN+rVV10, as means over each group. For the surface's own atoms, two numbers are the values before and after the modification. Bonds are judged by distance. A back bond joins two of the starting surface's atoms, other than H and terminal groups, and counts as broken once it's 25% longer or another atom has gone into it. ICOHP (more negative for a stronger covalent bond, and not a bond energy) and the bond order ICOBI come from our DFT code's own, still provisional projection, and compare only between bonds of the same elements. Bader's charges are left out where their basins are in doubt. Löwdin's depend on the projection, and show only trends.", "added_atoms": [{"atoms": "4 S, bonded to 3 Al, in an fcc hollow", "height_over_those_Å": 1.64, "Bader_charge_e": -1.63, "Löwdin_charge_e": -0.25, "S–Al": {"length_Å": 2.341, "ICOHP_eV": -4.2, "ICOBI": 0.61}}], "lowest_and_highest_added_atom_over_the_starting_top_Å": [1.56, 1.56], "mean_distance_to_the_nearest_like_added_atom_Å": {"S": 4.88}, "the_surface's_atoms": [{"atoms": "12 Al, bonded to 1 S of the added atoms", "rise_Å": -0.08, "Bader_charge_e": [0.01, 0.54], "change_of_Löwdin_charge_e": 0.12, "back_bonds_an_atom": {"before": 9.0, "kept": 9.0}, "kept_back_bonds": {"to": "Al", "length_Å": [2.833, 2.82], "ICOHP_eV": [-1.97, -1.77], "ICOBI": [0.305, 0.252]}}], "broken_back_bonds_in_the_cell": 0}, "levels_eV": {"work_function_before_and_after": {"r²SCAN+rVV10": [4.19, 4.73], "RPBE": [4.02, 4.56], "rev-vdW-DF2": [4.24, 4.81]}, "its_change": {"r²SCAN+rVV10": 0.54, "RPBE": 0.54, "rev-vdW-DF2": 0.57}}, "other_structures": {"others_that_r²SCAN+rVV10_relaxed_to_within_0.01_to_0.2_eV_a_cell": 0, "some_with_other_sites_or_bonds (which needn't be the next lowest)": [{"r²SCAN+rVV10_energy_above_this_one_eV_a_cell": 0.69, "added_atoms": "3 S bonded to 3 Al, in an hcp hollow; 1 S bonded to 3 Al, in an fcc hollow. Broken bonds of the surface's own: 0."}]}, "structure": {"about": "Relaxed in r²SCAN+rVV10, in Cartesian Å, and without its 36 deepest atoms.", "cell": [[9.77, 0.0, 0.0], [-4.885, 8.461, 0.0], [0.0, 0.0, 29.0]], "added": ["S 2.44 1.40 12.86", "S 7.32 1.40 12.86", "S -0.01 5.64 12.86", "S 4.88 5.64 12.86"], "others": ["Al -0.84 4.19 11.22", "Al 1.60 8.42 11.22", "Al -3.28 8.42 11.22", "Al 4.04 4.19 11.22", "Al 4.11 1.41 11.22", "Al -3.22 5.64 11.22", "Al -0.78 1.41 11.22", "Al 1.66 5.64 11.22", "Al 6.49 2.85 11.22", "Al -0.84 7.08 11.22", "Al 1.61 2.85 11.22", "Al 4.05 7.08 11.22", "Al 0.82 1.41 8.92", "Al -1.62 5.64 8.92", "Al 5.71 1.41 8.92", "Al 3.27 5.64 8.92", "Al 3.24 0.01 8.92", "Al 0.80 4.24 8.92", "Al 8.13 0.01 8.92", "Al 5.69 4.24 8.92", "Al 5.69 7.03 8.92", "Al 8.13 2.80 8.92", "Al 0.80 7.03 8.92", "Al 3.24 2.80 8.92"]}, "run_times": ["r²SCAN+rVV10 relaxation of the starting surface in our DFT code, with other functionals' single points (60 atoms): 284 s on 16 vCPUs (AMD EPYC).", "r²SCAN+rVV10 relaxations of a gas in our DFT code, with other functionals' single points, 5 runs (1 to 3 atoms): 29 to 1,029 s each on 8 vCPUs (AMD EPYC).", "relaxations with the treatment undone, on the learned potential PET-MAD-S (1.6): 41 s on 32 vCPUs (Intel Xeon).", "r²SCAN+rVV10 relaxations of the surfaces that products leave behind, in our DFT code, with other functionals' single points, 2 runs (59 to 63 atoms): 225 to 434 s each on 32 vCPUs (AMD EPYC 9755, Intel Xeon).", "basin hopping on the learned potentials PET-MAD-XS and PET-MAD-S (1.6), 2 runs (64 atoms): 607 to 644 s each on 16 vCPUs (AMD EPYC, Intel Xeon).", "r²SCAN+rVV10 relaxations of a coverage's candidates in our DFT code, with other functionals' single points, 2 runs (64 atoms): 244 to 1,493 s each on 32 vCPUs (AMD EPYC, Intel Xeon).", "relaxations with a learned potential, and not DFT (64 atoms): 1 s on one shared H100."]}